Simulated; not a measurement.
{"formula": "C4H6FeO6", "space_group": "P2_12_12_1", "property": "electric field gradients and quadrupole couplings", "method": {"name": "r²SCAN+U+rVV10 (U = 2.5 eV on Fe)", "program": "dft", "known_error": "In our tests on 74 crystals, none a known magnet or with a U, 83 quadrupole couplings lay typically 10% from the measured ones, but small ones can be far off, and in four salts with nearly degenerate d orbitals Fe's Mössbauer splittings were mostly 1.6 to 3 times too large."}, "notes": ["The gradients are for atoms at rest. Vzz is the tensor's principal value of largest size. A coupling is the size of eQVzz/h, for the isotope's tabulated quadrupole moment Q (Stone, IAEA, INDC(NDS)-0833, 2021). A site's number counts its element's sites in the structure's order.", "The gradients are those of the magnetic state, whose order, uneven filling of the orbitals or slight distortion can give a site a gradient or an asymmetry that the structure's symmetry forbids. Where it makes a site's atoms differ, the largest is given. An NQR line leaves out the hyperfine field of that order, which would split it.", "Our tests had no ²H. Where water or a CH₃, NH₃ or NH₄ group turns, a measured coupling is an average, and can be far smaller.", "The remaining notes are on the crystal's structure and ground state.", "In our tests on oxides, the gap in r²SCAN with a U missed measured ones by 0.5 eV on average, and was about as often too wide as too narrow.", "r²SCAN+U+rVV10 can choose the wrong magnetic order, or give one to a crystal that really has none."], "caution": "Some of these results are doubtful; see the notes after them.", "structure": {"cell": {"a": 7.857, "b": 8.96, "c": 8.769}, "sites": [["Fe", "4a", 0.0988, 0.0741, 0.3878], ["H", "4a", -0.0044, 0.3394, 0.5328], ["H", "4a", 0.0304, 0.36, 0.3578], ["H", "4a", 0.0965, 0.213, 0.769], ["H", "4a", 0.1309, 0.2425, 0.9653], ["H", "4a", 0.1486, 0.4967, 0.7351], ["H", "4a", 0.2325, 0.5855, 0.9572], ["C", "4a", 0.0895, 0.4446, 0.8351], ["C", "4a", 0.1017, 0.9446, 0.693], ["C", "4a", 0.1525, 0.7228, 0.3189], ["C", "4a", 0.1585, 0.2865, 0.8515], ["O", "4a", 0.077, 0.3147, 0.451], ["O", "4a", 0.0783, 0.8466, 0.3265], ["O", "4a", 0.0783, 0.604, 0.279], ["O", "4a", 0.1241, 0.5313, 0.9666], ["O", "4a", 0.1507, 0.885, 0.8172], ["O", "4a", 0.1996, 0.0044, 0.5988]], "relaxed_in": "r²SCAN+U+rVV10 (U = 2.5 eV on Fe)", "starting_structure": "a measured one from the Crystallography Open Database"}, "values": {"sites": {"Fe": {"Vzz_1e21_V_per_m2": 18.4, "asymmetry": 0.28}, "H1": {"Vzz_1e21_V_per_m2": 3.2, "asymmetry": 0.11, "isotope": "2H", "quadrupole_coupling_size_MHz": 0.221, "highest_NQR_line_MHz": 0.172}, "H2": {"Vzz_1e21_V_per_m2": 3.38, "asymmetry": 0.1, "isotope": "2H", "quadrupole_coupling_size_MHz": 0.234, "highest_NQR_line_MHz": 0.181}, "H3": {"Vzz_1e21_V_per_m2": 2.76, "asymmetry": 0.04, "isotope": "2H", "quadrupole_coupling_size_MHz": 0.191, "highest_NQR_line_MHz": 0.145}, "H4": {"Vzz_1e21_V_per_m2": 2.68, "asymmetry": 0.03, "isotope": "2H", "quadrupole_coupling_size_MHz": 0.185, "highest_NQR_line_MHz": 0.14}, "H5": {"Vzz_1e21_V_per_m2": 2.57, "asymmetry": 0.08, "isotope": "2H", "quadrupole_coupling_size_MHz": 0.178, "highest_NQR_line_MHz": 0.137}, "H6": {"Vzz_1e21_V_per_m2": 3.19, "asymmetry": 0.18, "isotope": "2H", "quadrupole_coupling_size_MHz": 0.22, "highest_NQR_line_MHz": 0.175}, "C1": {"Vzz_1e21_V_per_m2": 3.56, "asymmetry": 0.23}, "C2": {"Vzz_1e21_V_per_m2": 3.92, "asymmetry": 0.44}, "C3": {"Vzz_1e21_V_per_m2": 3.93, "asymmetry": 0.41}, "C4": {"Vzz_1e21_V_per_m2": 0.86, "asymmetry": 0.73}, "O1": {"Vzz_1e21_V_per_m2": -11.6, "asymmetry": 0.87, "Vzz_axis": "at 88° to the line to its nearest atom, an H", "isotope": "17O", "quadrupole_coupling_size_MHz": 7.16, "highest_NQR_line_MHz": 1.93}, "O2": {"Vzz_1e21_V_per_m2": -12.5, "asymmetry": 0.68, "Vzz_axis": "at 88° to its shortest bond (to C)", "isotope": "17O", "quadrupole_coupling_size_MHz": 7.72, "highest_NQR_line_MHz": 2.16}, "O3": {"Vzz_1e21_V_per_m2": -12.8, "asymmetry": 0.61, "Vzz_axis": "at 85° to its shortest bond (to C)", "isotope": "17O", "quadrupole_coupling_size_MHz": 7.95, "highest_NQR_line_MHz": 2.24}, "O4": {"Vzz_1e21_V_per_m2": -17.0, "asymmetry": 0.86, "Vzz_axis": "at 87° to the line to its nearest atom, an H", "isotope": "17O", "quadrupole_coupling_size_MHz": 10.5, "highest_NQR_line_MHz": 2.84}, "O5": {"Vzz_1e21_V_per_m2": 10.2, "asymmetry": 0.92, "Vzz_axis": "towards a neighbouring C", "isotope": "17O", "quadrupole_coupling_size_MHz": 6.32, "highest_NQR_line_MHz": 1.69}, "O6": {"Vzz_1e21_V_per_m2": -12.1, "asymmetry": 0.55, "Vzz_axis": "at 86° to its shortest bond (to C)", "isotope": "17O", "quadrupole_coupling_size_MHz": 7.47, "highest_NQR_line_MHz": 2.13}}}, "ground_state": {"method": "r²SCAN+U+rVV10", "program": "dft", "energy_above_hull_meV_per_atom": 116, "magnetic_order": "antiferromagnetic", "kind_of_order_is_decided_in_this_method": false}, "notes_on_the_results": {"notes": ["By Löwdin's projections, O2's p orbital along the axis of Vzz holds 1.83 electrons, and the two across it 1.53 each on average; O3's p orbital along the axis of Vzz holds 1.84 electrons, and the two across it 1.53 each on average; O4's p orbital along the axis of Vzz holds 1.93 electrons, and the two across it 1.51 each on average. These counts move charge from anions to cations, so they compare only between sites with like neighbours, and to about 0.03 electron. In our tests such counts followed large changes of a gradient, but not always those of about 10%.", "Where the asymmetry is near 1, Vzz's sign and axis say little.", "The remaining notes are on the crystal's structure and ground state.", "The magnetic order is undecided, since the lowest states are too close to rank with confidence.", "The gap depends on the order: in r²SCAN+U+rVV10 and on the same k-points, another state, with a net moment of 4.0 μB per formula unit, has a gap that is 0.10 eV narrower.", "The electrons with a U may settle in several states, and this is the lowest that a search found in this cell."]}, "run_times": {"this_property": ["r²SCAN+U+rVV10 single point with electric field gradients (68 atoms, 72 k-points, spin-polarised): 2.9 min on 16 vCPUs (AMD EPYC).", "r²SCAN+U+rVV10 single point (68 atoms, 72 k-points, spin-polarised): 3.0 min on 16 vCPUs (AMD EPYC).", "Together these used 94 vCPU-minutes."]}}